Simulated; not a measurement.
{"formula": "Ba2CuSn3", "space_group": "Fmmm", "property": "orbital make-up of the electronic states", "method": {"name": "r²SCAN, with Löwdin's projections of the states", "program": "our DFT code", "known_error": "In our tests on 61 crystals, our DFT code and VASP agreed within 0.05 eV on a centre and 1 point on a share nine times in ten, but another choice of orbitals often changes a share by 10 to 60% of itself, and typically moves a centre by 0.1 eV, or by 0.3 for an early metal's d and 0.7 for a metal's p."}, "notes": ["Our DFT code projects the states on free atoms' orbitals, made orthogonal by Löwdin's method, and our own script averages over energy, so counts and shares are approximate.", "A shell's centre is the mean energy of the middle 80% of its filled states, over all its element's atoms, and its marks are the means around their 10% and 90% points. Its count includes its share of the bonds, so a formally empty shell has one too.", "Energies are from the Fermi level, and states are counted down to −12 eV, or −17 for Ba 5p, Sn 5s and Sn 5p. A shell may have gaps between its marks, so its centre is a mean and needn't be a level. Weight in a distant band can pull a mark far out, and the centre too.", "Densities of states are of both spins, and are converged to about 5%, except beside narrow peaks and in dips. Those at the Fermi level are averaged over about 0.1 eV, so beside a steep edge they take in its tail.", "The rest of the states lies in shells that aren't named, such as most elements' outer s, or in no orbital, as between the atoms. Most metals' empty p shells aren't projected on, so their neighbours' counts and shares take in part of that weight.", "The empty d shell of Ba is projected on for the shares, and not for the counts.", "The d shell of Ba is wide enough to take in part of the neighbours' states, so its weight at the Fermi level can be too high.", "These states are calculated without spin–orbit coupling, which would split Ba 5p and Sn 5p."], "structure": {"cell": {"a": 9.389, "b": 10.295, "c": 16.288}, "sites": [["Ba", "8f", 0.25, 0.25, 0.25], ["Ba", "8h", 0, 0.2395, 0], ["Cu", "8i", 0, 0, 0.3321], ["Sn", "8i", 0, 0, 0.1746], ["Sn", "16n", 0.2336, 0, 0.4126]], "relaxed_in": "r²SCAN", "starting_structure": "a calculated one from the Alexandria database"}, "values": {"filled_shells": {"Ba 5p": {"electrons_per_atom": 6.0, "centre_eV": -13.87, "lower_mark_eV": -14.0, "upper_mark_eV": -13.7}, "Cu 3d": {"electrons_per_atom": 9.8, "centre_eV": -2.85, "lower_mark_eV": -3.3, "upper_mark_eV": -2.3}, "Sn 5s": {"electrons_per_atom": 1.5, "centre_eV": -7.36, "lower_mark_eV": -9.0, "upper_mark_eV": -3.7}, "Sn 5p": {"electrons_per_atom": 3.4, "centre_eV": -2.08, "lower_mark_eV": -5.9, "upper_mark_eV": -0.5}}, "states_at_the_fermi_level_per_eV_per_atom": 0.2, "mean_states_per_eV_per_atom_in_ranges_from_the_fermi_level": {"−1.5 to 0 eV": 0.64, "−0.3 to 0 eV": 0.33, "0 to 0.3 eV": 0.25, "0 to 1.5 eV": 0.39}, "shares_at_the_fermi_level_percent": {"Sn 5p": 50, "Ba 5d": 39, "Cu 3d": 3, "Sn 5s": 1, "the rest": 7}, "states_at_the_fermi_level_per_eV_per_atom_of_its_element": {"Ba 5d": 0.23, "Cu 3d": 0.034, "Sn 5s": 0.006, "Sn 5p": 0.2}}, "ground_state": {"method": "r²SCAN", "program": "our DFT code", "energy_above_hull_meV_per_atom": 4, "magnetic_order": "none"}, "notes_on_the_results": {"notes": ["Within 1.5 eV of the Fermi level the density of states, per eV and atom and averaged over about 0.1 eV, is highest (1.25) at −1.20 eV. It stays above half of that from −1.63 to −1.07 eV, which reaches beyond those 1.5 eV. Within 1.5 eV of the Fermi level it is lowest (0.19) at −0.05 eV."]}, "run_times": {"this_property": ["Our DFT code, r²SCAN single point with density of states, 2 runs (12 atoms, 6×6×6 k-mesh, 11×11×11 k-mesh for the density of states): 55 to 58 s each on 16 vCPUs (AMD EPYC).", "Of these, the runs added for the analysis of the shells (methods run: r²SCAN) used 15 vCPU-minutes.", "Of these, the runs added for the analysis of the Fermi level (methods run: r²SCAN) used 15 vCPU-minutes.", "A calculation may also rest on runs that weren't added for it."]}}